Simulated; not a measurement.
{"formula": "Rb2CoBr5", "space_group": "Pmmm", "property": "band gap", "method": {"name": "HSE06, without phonons or spin–orbit coupling", "program": "dft", "known_error": "In our tests HSE06 left no gap in two magnets that are measured to have one of about 1 eV or more."}, "notes": ["The calculation keeps the crystal's symmetry, so it could miss a gap that needs orbitals or charges to order, or atoms to pair.", "The remaining notes are on the crystal's structure and ground state.", "r²SCAN+U+rVV10 can choose the wrong magnetic order, or give one to a crystal that really has none.", "With a U, an order of the d orbitals can distort a crystal far more than it really does."], "caution": "The crystal's structure or ground state is in some doubt; see the notes after the results.", "values": {"band_gap_eV": 0.0, "sizes_of_the_largest_moments_within_atomic_spheres_μB": {"Co": 2.34, "Br": 0.1}}, "structure": {"cell": {"a": 5.251, "b": 7.068, "c": 7.103}, "sites": [["Rb", "1a", 0, 0, 0], ["Rb", "1g", 0, 0.5, 0.5], ["Co", "1d", 0.5, 0, 0.5], ["Br", "1c", 0, 0, 0.5], ["Br", "4v", 0.5, 0.2478, 0.2514]], "relaxed_in": "r²SCAN+U+rVV10 (U = 2.3 eV on Co)", "starting_structure": "a calculated one, made by putting other elements into a structure from the Materials Project or the Crystallography Open Database and relaxing it with the learned potential PET-OMat"}, "ground_state": {"method": "r²SCAN+U+rVV10", "program": "dft", "energy_above_hull_meV_per_atom": 87, "band_gap_eV": 0.0, "magnetic_order": "antiferromagnetic"}, "notes_on_the_results": {"notes": ["The valence and conduction bands overlap, by at least 0.35 eV.", "The remaining notes are on the crystal's structure and ground state.", "The crystal's structure is within 0.1 Å of space group P4/mmm.", "The crystal's relaxation began in space group P4/mmm with 8 atoms in the primitive cell, and didn't keep that symmetry.", "The crystal comes out as a metal with its U, which suits insulators: a U favours moments, and an order of charges or orbitals that would open a gap can be missed."]}, "run_times": {"this_property": ["HSE06 single point with band energies, 2 runs (16 atoms, 36 k-points, bands at 10 k-points, spin-polarised): 61 to 67 s each on 32 vCPUs (Intel Xeon).", "PBEsol+U single point, 2 runs (16 atoms, 4 k-points, spin-polarised): 13 to 18 s each on 4 vCPUs (Intel Xeon).", "PBEsol+U search for the lowest filling of the orbitals (16 atoms, 4 k-points, spin-polarised, light settings): 88 s on 4 vCPUs (Intel Xeon).", "Together these used 76 vCPU-minutes."]}}